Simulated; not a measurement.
{"formula": "ZnGeO3", "space_group": "C2/c", "property": "lattice thermal conductivity", "of": {"temperature_K": 300}, "method": {"name": "the phonons' Boltzmann equation with three-phonon, four-phonon and isotope scattering, and wave-like tunnelling between branches, on forces from r²SCAN", "program": "The DFT code, phono3py 4.13 and FourPhonon 1.3, with our own scripts for the force constants", "known_error": "In our test of r²SCAN near 300 K on 44 crystals that are bonded in three dimensions, it lay typically 13% above single crystals' measured values and 50% above polycrystals', and one in ten was off by a factor of 2."}, "notes": ["The crystal is taken as perfectly ordered, and any mixing of its elements on one kind of site, as in a solid solution, would usually lower the conductivity, and greatly if their masses differ widely.", "The conductivity is a mean over directions, for the perfect lattice as it is at 0 K, whether or not that survives to this temperature.", "The force constants were fitted to the forces in 70 randomly displaced supercells, with Born charges found by perturbation theory with r²SCAN.", "The strongest bonds set the cubic forces' share, which says little of a loosely held atom.", "The carriers' medians are weighted by the heat that each mode carries, and that of the free path needn't be the product of the other two. These medians follow whichever modes still carry the heat, so more scattering can raise them.", "The carriers' speed along a direction is only its part that way, and the figures that name no direction are of the mean.", "Branches are counted from the lowest at each wavevector.", "The phonons' mesh has 350 wavevectors, and a listed mode's share of the heat is that of all its equivalent wavevectors together. The modes nearest Γ also stand for the longer waves that the mesh misses, so their shares, and those of the lowest frequencies, depend on the mesh.", "Tunnelling between branches is in the conductivity, and is left out of the shares of the heat and of the medians.", "An element's sites are numbered in the order in which the structure lists them.", "Wavevectors q are in the reciprocal axes of the conventional cell.", "The remaining notes are on the crystal's structure and ground state.", "The gap in r²SCAN is typically 20 to 30% too narrow, by our tests."], "caution": "The crystal's structure or ground state is in some doubt; see the notes after the results.", "structure": {"cell": {"a": 9.75, "b": 9.071, "c": 5.186, "beta": 102.93}, "sites": [["Zn", "4e", 0, 0.0948, 0.25], ["Zn", "4e", 0, 0.7357, 0.25], ["Ge", "8f", 0.1997, 0.4074, 0.2804], ["O", "8f", 0.1165, 0.0895, 0.6337], ["O", "8f", 0.117, 0.2567, 0.1129], ["O", "8f", 0.1411, 0.4332, 0.5813]], "relaxed_in": "r²SCAN", "starting_structure": "a calculated one from the Alexandria database"}, "values": {"conductivity_W_per_m_K": 4.4, "conductivity_by_axis_W_per_m_K": {"a": 3.8, "b": 3.5, "c": 5.0}, "principal_conductivities_W_per_m_K": [3.0, 3.5, 6.6], "isotopically_pure_conductivity_W_per_m_K": 4.4, "conductivity_in_100_nm_grains_W_per_m_K": 3.1, "conductivity_by_axis_within_one_100_nm_grain_W_per_m_K": {"a": 2.6, "b": 2.2, "c": 3.9}, "frequency_below_which_heat_is_carried_in_100_nm_grains_cm-1": {"50%": 71, "90%": 258}, "percent_of_heat_by_the_lowest_three_branches_in_100_nm_grains": 65, "lattice_thermal_diffusivity_mm2_per_s": 1.6, "isochoric_heat_capacity_MJ_per_m3_K": 2.77, "heat_carriers": {"median_free_path_nm": 37, "median_speed_km_per_s": 3.2, "median_lifetime_ps": 8.3, "percent_of_heat_capacity_that_carries_half_the_heat": 0.44}, "heat_carriers_along_the_best_direction": {"median_speed_km_per_s": 2.8, "median_lifetime_ps": 8.3, "percent_of_heat_capacity_that_carries_half_the_heat": 0.27}, "heat_carriers_along_the_worst_direction": {"median_speed_km_per_s": 1.8, "median_lifetime_ps": 5.3, "percent_of_heat_capacity_that_carries_half_the_heat": 0.56}, "frequency_below_which_heat_is_carried_cm-1": {"50%": 60, "90%": 204}, "percent_of_heat_by_frequency_cm-1": {"0 to 50": 41, "50 to 100": 37, "100 to 150": 7, "150 to 200": 5, "200 to 250": 3, "250 to 300": 3, "over 300": 5}, "percent_of_heat_by_branch": {"1": 16, "2": 36, "3": 24, "4": 2, "5": 1, "6": 1, "7 to 60": 20}, "modes_that_carry_the_most_heat": [{"branch": 2, "at": "q = (0, 1/5, 0)", "equivalent_wavevectors": 2, "frequency_cm-1": 29, "speed_km_per_s": 3.8, "lifetime_ps": 98, "percent_of_heat": 6.6}, {"branch": 3, "at": "q = (1/5, 0, 0)", "equivalent_wavevectors": 2, "frequency_cm-1": 45, "speed_km_per_s": 6.3, "lifetime_ps": 32, "percent_of_heat": 5.3}, {"branch": 2, "at": "q = (1/5, 1/5, 0)", "equivalent_wavevectors": 4, "frequency_cm-1": 32, "speed_km_per_s": 3.1, "lifetime_ps": 51, "percent_of_heat": 4.0}, {"branch": 3, "at": "q = (0, 0, 1/7)", "equivalent_wavevectors": 2, "frequency_cm-1": 63, "speed_km_per_s": 6.5, "lifetime_ps": 15, "percent_of_heat": 3.8}, {"branch": 3, "at": "q = (1/5, 1/5, 0)", "equivalent_wavevectors": 4, "frequency_cm-1": 60, "speed_km_per_s": 5.9, "lifetime_ps": 11, "percent_of_heat": 3.1}, {"branch": 2, "at": "q = (0, 0, 1/7)", "equivalent_wavevectors": 2, "frequency_cm-1": 34, "speed_km_per_s": 3.6, "lifetime_ps": 38, "percent_of_heat": 3.0}, {"branch": 3, "at": "q = (0, 1/5, 0)", "equivalent_wavevectors": 2, "frequency_cm-1": 40, "speed_km_per_s": 5.3, "lifetime_ps": 22, "percent_of_heat": 2.8}, {"branch": 3, "at": "q = (0, 1/5, 1/7)", "equivalent_wavevectors": 4, "frequency_cm-1": 76, "speed_km_per_s": 5.8, "lifetime_ps": 7.8, "percent_of_heat": 2.4}], "heat_capacity_weighted_anharmonic_linewidth_percent_of_frequency": 2.7, "cubic_forces_at_classical_thermal_displacements_percent_of_harmonic": 15, "four_phonon_percent_of_heat_carrying_phonons_scattering": 11, "tunnelling_percent_of_conductivity": 11}, "ground_state": {"method": "r²SCAN", "program": "dft", "energy_above_hull_meV_per_atom": 35, "magnetic_order": "none"}, "notes_on_the_results": {"notes": ["The direction of the lowest principal value lies 28° from a.", "The conductivity would be 12% higher without four-phonon scattering, and 1% lower in the relaxation-time approximation.", "Our own correction for the longest sound waves, which phono3py's mesh samples poorly, gives 16% of the conductivity.", "The grains' walls are taken to scatter every phonon. The conductivity in grains includes 0.49 W/(m K) of tunnelling, which was calculated again with the walls' scattering added to the modes' widths. The values by axis within one grain include tunnelling.", "Tunnelling isn't calculated again for the mean values without four-phonon scattering and with one isotope of each element, but is held at 0.49 W/(m K).", "By the fitted force constants, the lowest optical mode at Γ is 93 cm⁻¹, with 67% of its kinetic energy on Zn (58% on Zn2) and 26% on Ge; and the lowest mode of the waves that double the cell, at q = (1/2, 1/2, 0), is 57 cm⁻¹, moving the atoms mostly along c, with 40% of its kinetic energy on Ge, 38% on Zn (24% on Zn2 and 13% on Zn1) and 22% on O (10% on O3). A mode can be low because its atoms are heavy, so these shares needn't show which atom is held most loosely.", "A separate calculation of its harmonic spectrum, by frozen waves, found no imaginary mode at its own wavevectors.", "The remaining notes are on the crystal's structure and ground state.", "The crystal's relaxation moved far from the starting structure.", "Another structure of this formula, one from the Materials Project in space group R-3, lies 19 meV per atom below the crystal."]}, "run_times": {"this_property": ["Drawing of randomly displaced supercells: 3 s on 4 vCPUs (AMD EPYC).", "r²SCAN single point, 68 runs: from 6 s (60 atoms, 2×2×2 k-mesh) to 21 s (100 atoms, 2×2×2 k-mesh) on 16 vCPUs (AMD EPYC), summing to 13 min.", "r²SCAN single point, 6 runs: from 17 s (60 atoms, 6 k-points) to 20 s (100 atoms, 2 k-points) on 4 vCPUs (AMD EPYC), summing to 1.9 min.", "r²SCAN DFPT permittivity and Born charges with their ground state (20 atoms, 75 k-points, further k-points of its own for the field's response): 33 s on 16 vCPUs (AMD EPYC).", "phono3py and FourPhonon, phonon Boltzmann transport with three-phonon scattering and randomly sampled four-phonon processes, after a fit of force constants to given forces (20 atoms, 350 three-phonon q-points): 5.2 min on 16 vCPUs (AMD EPYC).", "Together these used 5.2 vCPU-hours."]}}